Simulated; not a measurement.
{"formula": "KNaBi2Ti4O12", "space_group": "Amm2", "property": "refractive index and optical absorption", "method": {"name": "r²SCAN by independent particles, moved to HSE06's gap, without excitons, local fields, phonons or spin–orbit coupling", "program": "dft", "known_error": "In our tests on 54 crystals with direct gaps over 1.2 eV, it missed the refractive index measured below the gap by 3% on average, while Abbe numbers were about a quarter too high, and absorption near the edge was often only half the measured."}, "notes": ["If p, d or f levels of Bi form a band edge, spin–orbit coupling mixes them, which can brighten a weak or forbidden transition, though not one that parity forbids, and can shrink the spread between polarisations.", "The onsets share the error of HSE06's gap. In our tests on 25 oxides of early transition metals to which it gave 2 to 4 eV, HSE06 missed the measured gap, mostly an edge of absorption, by 0.4 eV on average, and was usually too wide.", "The remaining notes are on the crystal's structure and ground state.", "With spin–orbit coupling a gap in r²SCAN is usually too narrow, so it needn't be nearer the real one than the gap without."], "caution": "Some of these results are doubtful; see the notes after them.", "values": {"refractive_index_at_long_wavelengths": 2.17, "electronic_permittivity": 4.69, "refractive_index_at_589_nm": 2.23, "refractive_index_at_589_nm_by_polarisation": {"along a": 2.22, "along b": 2.22, "along c": 2.25}, "birefringence_at_long_wavelengths": 0.034, "birefringence_at_589_nm": 0.028, "abbe_number": 25, "onset_of_direct_absorption_at_1_per_μm_eV": 4.54, "onset_above_band_gap_eV": 0.56, "onset_of_direct_absorption_at_10_per_μm_eV": 4.9, "direct_absorption_at_589_nm_per_μm": 0, "efficiency_of_an_ideal_solar_cell_0.5_μm_thick_by_direct_absorption_percent": 0.0}, "structure": {"cell": {"a": 7.62, "b": 7.616, "c": 8.847}, "sites": [["K", "2a", 0, 0, 0.0043], ["Na", "2b", 0.5, 0, 0.4597], ["Bi", "2a", 0, 0, 0.4354], ["Bi", "2b", 0.5, 0, 0.9447], ["Ti", "8f", 0.2521, 0.2535, 0.2384], ["O", "4c", 0.2426, 0, 0.283], ["O", "4c", 0.2594, 0, 0.8008], ["O", "4d", 0, 0.2417, 0.2879], ["O", "4e", 0.5, 0.2427, 0.7969], ["O", "8f", 0.2554, 0.2355, 0.5432]], "relaxed_in": "r²SCAN", "starting_structure": "a calculated one from the Materials Project"}, "ground_state": {"method": "r²SCAN", "program": "dft", "energy_above_hull_meV_per_atom": 20, "magnetic_order": "none"}, "notes_on_the_results": {"notes": ["Every transition is moved up by 1.12 eV, which makes the least direct gap 4.04 eV, as in HSE06. The band gap in HSE06 is 3.98 eV, and without phonons nothing is absorbed between the two. The calculated cell is nearly 2 copies of a smaller one, whose bands it folds together, so the least direct gap here may be an indirect gap of that smaller cell.", "The transition across r²SCAN's least direct gap, at Γ in this cell's folded zone, is forbidden or nearly so: its Kane energy 2|p|²/m is under 0.01 eV. The first transition at that point whose mean Kane energy is 1 eV or more lies 0.97 eV higher.", "Direct absorption that is under 1 per μm, but can still matter in a thick piece, begins at the least direct gap of 4.04 eV.", "Some polarisation reaches 1 per μm at 4.50 eV, and at 4.99 eV all of them do, a spread of 0.49 eV. By axis, it is first reached at 4.50 eV along a, 4.52 eV along b and 4.99 eV along c.", "Up to 11 eV, the mean ε₂, smoothed by 0.1 eV, has a peak of 8.4 at 7.9 eV.", "Spin–orbit coupling, which is left out, narrows the band gap by 0.26 eV, and may move the onsets by as much.", "The remaining notes are on the crystal's structure and ground state.", "Learned potentials relaxed some other structures of this formula and put them higher, and DFT didn't calculate them, so one may still be lower.", "Without spin–orbit coupling, a wide gap in r²SCAN of an oxide of Bi is typically within about 10% of the measured edge of absorption."]}, "run_times": {"this_property": ["HSE06 single point with band energies (20 atoms, 45 k-points, bands at 3 k-points): 44 s on 16 vCPUs (Intel Xeon).", "r²SCAN single point with independent-particle optics (20 atoms, 72 k-points, 36-point k-mesh for the optics, 161 bands, k·p interpolation between the k-points): 1.7 min on 4 vCPUs (Intel Xeon).", "r²SCAN single point with independent-particle optics (20 atoms, 72 k-points, 1 k-point for the optics, 51 empty bands): 45 s on 4 vCPUs (Intel Xeon).", "Together these used 21 vCPU-minutes."]}}